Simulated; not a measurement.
{"formula": "LaCrAsO", "space_group": "P4/nmm", "property": "phonon spectrum", "method": {"name": "harmonic phonons by finite displacements in r²SCAN", "program": "The DFT code for the forces and phonopy 4.13 for the interpolation, with our own scripts for the force constants and sums", "known_error": "In our tests on crystals that r²SCAN makes magnetic metals, the highest optical frequency at Γ, without any longitudinal shift, was typically 4% from the measured one and at worst 19% (12 crystals), but it gave a stable ferromagnet (hcp Co) a large imaginary mode in two programs."}, "notes": ["The force constants are from frozen waves at 7 distinct wavevectors, on a superlattice that is at least 11 Å across.", "The electrons are smeared by 0.15 eV, which weakens any anomaly that comes from the Fermi surface.", "The sums over the modes are given whether or not the crystal survives to each temperature, and leave out anharmonicity, thermal expansion, the electrons' part and the spins' part.", "The k-points can move a metal's low modes far: in our tests a denser mesh raised one by half in one metal, and made a large imaginary one real in another.", "An instability that the Fermi surface causes between the calculated wavevectors could be missed, as could a weak one to a uniform strain.", "The Debye temperature is that of a Debye spectrum with the same mean frequency, and can lie far from the usual one, which rests on the sound waves.", "The dispersion's lines are in the reciprocal axes of the conventional cell, and run from Γ up to the wave that doubles the primitive cell. A point with * is interpolated, which is least sure for the lowest branches, and can make a real mode imaginary.", "The remaining notes are on the crystal's structure and ground state.", "r²SCAN can give a metal moments that are too large, or that the real one lacks, and can choose the wrong order."], "structure": {"origin_choice": 2, "cell": {"a": 4.076, "c": 9.102}, "sites": [["La", "2c", 0.25, 0.25, 0.3657], ["Cr", "2a", 0.75, 0.25, 0], ["As", "2c", 0.25, 0.25, 0.8349], ["O", "2b", 0.75, 0.25, 0.5]], "relaxed_in": "r²SCAN", "starting_structure": "a measured one from the Crystallography Open Database"}, "values": {"has_imaginary_modes": false, "highest_frequency_cm-1": 520, "optical_frequencies_at_gamma_cm-1": [69, 69, 97, 109, 109, 124, 124, 160, 201, 212, 229, 229, 248, 250, 250, 302, 309, 309, 428, 431, 431], "frequencies_at_zone_boundary_cm-1": {"Z": [42, 42, 50, 50, 59, 77, 113, 113, 123, 123, 145, 197, 212, 229, 229, 250, 250, 253, 302, 308, 308, 418, 431, 431], "R": [82, 82, 92, 92, 93, 93, 103, 103, 120, 120, 183, 183, 205, 205, 242, 242, 251, 251, 320, 320, 373, 373, 457, 457], "X": [83, 83, 89, 89, 92, 92, 104, 104, 123, 123, 183, 183, 205, 205, 242, 242, 251, 251, 320, 320, 373, 373, 458, 458], "M": [85, 85, 99, 99, 119, 119, 128, 128, 139, 139, 163, 163, 204, 204, 228, 228, 249, 249, 284, 284, 287, 287, 519, 519], "A": [87, 87, 101, 101, 119, 119, 127, 127, 138, 138, 163, 163, 202, 202, 229, 229, 249, 249, 284, 284, 287, 287, 520, 520]}, "dispersion_cm-1": {"(ζ, 0, 0)": {"ζ = 0": [0, 0, 0, 69, 69, 97, 109, 109, 124, 124, 160, 201, 212, 229, 229, 248, 250, 250, 302, 309, 309, 428, 431, 431], "ζ = 1/8*": [29, 32, 46, 73, 74, 92, 108, 112, 122, 134, 158, 193, 206, 230, 234, 243, 250, 253, 301, 317, 334, 403, 426, 451], "ζ = 1/4*": [54, 58, 71, 86, 87, 89, 105, 112, 117, 150, 156, 183, 195, 232, 234, 241, 248, 255, 301, 336, 373, 383, 411, 465], "ζ = 3/8*": [73, 77, 79, 85, 97, 99, 101, 110, 114, 137, 175, 183, 193, 221, 237, 246, 247, 255, 306, 343, 356, 392, 429, 469], "ζ = 1/2": [83, 83, 89, 89, 92, 92, 104, 104, 123, 123, 183, 183, 205, 205, 242, 242, 251, 251, 320, 320, 373, 373, 458, 458]}, "(ζ, ζ, 0)": {"ζ = 0": [0, 0, 0, 69, 69, 97, 109, 109, 124, 124, 160, 201, 212, 229, 229, 248, 250, 250, 302, 309, 309, 428, 431, 431], "ζ = 1/8*": [36, 40, 63, 72, 84, 88, 108, 112, 128, 137, 156, 189, 199, 231, 236, 243, 243, 256, 297, 308, 370, 392, 416, 461], "ζ = 1/4*": [70, 73, 80, 86, 88, 98, 111, 116, 134, 149, 166, 174, 188, 223, 232, 239, 245, 256, 288, 303, 347, 372, 462, 489], "ζ = 3/8*": [83, 87, 95, 96, 102, 109, 121, 125, 134, 143, 161, 189, 193, 200, 230, 232, 248, 251, 283, 294, 304, 316, 509, 511], "ζ = 1/2": [85, 85, 99, 99, 119, 119, 128, 128, 139, 139, 163, 163, 204, 204, 228, 228, 249, 249, 284, 284, 287, 287, 519, 519]}, "(0, 0, ζ)": {"ζ = 0": [0, 0, 0, 69, 69, 97, 109, 109, 124, 124, 160, 201, 212, 229, 229, 248, 250, 250, 302, 309, 309, 428, 431, 431], "ζ = 1/8*": [12, 12, 18, 67, 67, 95, 109, 109, 124, 124, 158, 200, 212, 229, 229, 249, 250, 250, 302, 309, 309, 427, 431, 431], "ζ = 1/4*": [24, 24, 35, 62, 62, 90, 111, 111, 124, 124, 154, 198, 212, 229, 229, 250, 250, 251, 302, 308, 308, 423, 431, 431], "ζ = 3/8*": [35, 35, 51, 56, 56, 83, 112, 112, 123, 123, 148, 197, 212, 229, 229, 250, 250, 253, 302, 308, 308, 420, 431, 431], "ζ = 1/2": [42, 42, 50, 50, 59, 77, 113, 113, 123, 123, 145, 197, 212, 229, 229, 250, 250, 253, 302, 308, 308, 418, 431, 431]}}, "density_of_states": {"bin_width_cm-1": 40, "percent_of_modes": [1, 8, 24, 10, 11, 10, 10, 9, 5, 3, 2, 3, 3]}, "mean_frequency_cm-1": 207, "mean_frequency_by_element_cm-1": {"La": 133, "Cr": 181, "As": 147, "O": 368}, "debye_temperature_of_the_mean_frequency_K": 398, "widest_gap_cm-1": 24, "branch_groups": [{"branches": 18, "range_cm-1": [0, 259], "kinetic_energy_percent": {"Cr": 33, "As": 33, "La": 32}}, {"branches": 6, "range_cm-1": [283, 520], "kinetic_energy_percent": {"O": 97}}], "zero_point_energy_meV_per_atom": 38.6, "vibrational_free_energy_meV_per_atom": {"50 K": 38, "100 K": 35, "200 K": 18, "298 K": -9, "600 K": -133, "1000 K": -355}, "vibrational_entropy_J_per_K_mol_atoms": {"50 K": 3.1, "100 K": 10.0, "200 K": 21.9, "298 K": 30.5, "600 K": 47.0, "1000 K": 59.5}, "isochoric_heat_capacity_J_per_K_mol_atoms": {"50 K": 6.4, "100 K": 13.7, "200 K": 20.3, "298 K": 22.5, "600 K": 24.3, "1000 K": 24.7}, "isochoric_specific_heat_at_298_K_J_per_g_K": 0.32, "mean_on_site_force_constant_N_per_m": {"La": 174, "Cr": 115, "As": 117, "O": 135}, "rms_displacement_along_one_axis_at_298_K_Å": {"La": 0.074, "Cr": 0.097, "As": 0.095, "O": 0.084}, "rms_displacement_along_one_axis_at_0_K_Å": {"La": 0.033, "Cr": 0.047, "As": 0.044, "O": 0.057}, "rms_displacement_by_axis_at_298_K_Å": {"La": {"c": 0.079, "perpendicular to c": 0.071}, "Cr": {"c": 0.092, "perpendicular to c": 0.099}, "As": {"c": 0.098, "perpendicular to c": 0.093}, "O": {"c": 0.097, "perpendicular to c": 0.077}}}, "ground_state": {"method": "r²SCAN", "program": "dft", "energy_above_hull_meV_per_atom": 0, "magnetic_order": "antiferromagnetic"}, "notes_on_the_results": {"notes": ["The zone's boundary is listed only where a wave doubles the cell. The softest mode there has 87% of its kinetic energy on La, and moves the atoms mostly perpendicular to c.", "The forces are those of its calculated antiferromagnetic order at 0 K."]}, "run_times": {"this_property": ["r²SCAN single point, 31 runs (spin-polarised): from 21 s (16 atoms, 288 k-points) to 5.5 min (64 atoms, 72 k-points) on 16 vCPUs, summing to 70 min.", "phonopy, phonon spectrum and thermal properties from given force constants (8 atoms): 2 s on 4 vCPUs (AMD EPYC).", "phonopy, phonon density of states from given force constants (8 atoms): 2 s on 4 vCPUs (AMD EPYC).", "phonopy, phonon dispersion from given force constants (8 atoms): 2 s on 4 vCPUs (AMD EPYC).", "Together these used 19 vCPU-hours."]}}